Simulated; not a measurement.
{"conductor": "Rh (fcc)", "grain_boundary": "asymmetric 35.4° boundary (1 -4 1)/(-11 -4 5) (Σ27)", "guest": "C", "series": ["One C atom in each repeat of the asymmetric 35.4° boundary (1 -4 1)/(-11 -4 5) (Σ27) of Rh (fcc)"], "method_of_the_energies": "Plane-wave PAW DFT in our DFT code, at 0 K, without vibrations or spin–orbit coupling. The periodic cell has 224 atoms, and two boundaries about 17 Å apart, which an inversion makes alike. r²SCAN relaxed its atoms (to 0.015 eV/Å, on a coarser mesh, and without the program's test for saddles) and its third vector. The energies are single points on a mesh of 22 k-points in the whole zone, in a single layer along the normal, with a Gaussian smearing of 0.15 eV extrapolated to none, and with the search for lower electronic states on. Those in PBEsol and RPBE are on r²SCAN's structures, scaled evenly to each method's own bulk volume. The plane waves fade out smoothly around 540 eV in r²SCAN, 510 eV in PBEsol and 510 eV in RPBE. The segregation energy is the cost of moving the guest to the boundary from the perfect crystal, so a negative one favours the boundary. In the perfect crystal the guest has the lowest of 3 forms that r²SCAN relaxed, in holes that a learned potential proposed or in an atom's place. That cell is fixed, and has 144 sites and 72 k-points. Any of the host's atoms that are gained or lost count at the bulk's energy. The clean boundary has the same cutoffs and k-points.", "method_of_the_resistance": "Landauer transmission at zero bias between two semi-infinite perfect crystals, from plane-wave PAW DFT in our DFT code, in r²SCAN, PBEsol and LAK (the meta-GGA of Lebeda, Aschebrock and Kümmel), all on one structure. The junction's potential comes from a slab of 313 atoms, with about 15 Å or more of each crystal, k-points that span 38 Å or more, a Gaussian smearing of 0.1 eV and no search for lower electronic states. Each crystal's potential comes from a bulk run of its own. The plane waves fade out smoothly around 540 eV in r²SCAN, 510 eV in PBEsol and 570 eV in LAK. The conductance per area, G, is averaged over the electrons' energies at 300 K, with the atoms at rest, and is summed over 50 inequivalent k-points in r²SCAN, on a fixed mesh of 12×8. With G₁ and G₂ the perfect crystals' ballistic conductances, the specific resistance is 1/G − (1/G₁ + 1/G₂)/2, a formula that takes the arriving electrons' directions to be randomised. 1 fΩ m² is 10⁻¹⁵ Ω m². The junction is one boundary of the periodic cell, cut midway to the next on each side, and not relaxed again. The program's second, refined self-consistent run was left out.", "structure_found_by": "The clean boundary is the lowest that r²SCAN relaxed after a search on learned potentials. The learned potential PET-MAD relaxed one C atom in each of 166 of the boundary's holes, which gave 129 unlike sites that lie within 4 Å of its plane and beside a disturbed atom. This series takes that potential's three lowest, and others spread evenly over its ranks. This one was number 67 from the lowest, and r²SCAN relaxed it, with no annealing. The guests repeat with the cell.", "tests": "For three lone O and C atoms at such boundaries in Ru and Cu, finer meshes at the boundary changed the segregation energy by at most 0.025 eV (2.5%). A finer sum over k-points, with 15 Å of each crystal in place of 11, changed the added resistance by at most 3% of itself. Thicker grains weren't tested with a guest. Without one, grains about 1.7 times as thick changed the resistance by 7% in MoSi2, by 4% in Cu and by under 2% in seven other conductors. On 15 ordered grain boundaries in 11 conductors, 25 Å of each crystal in the slab changed the resistance by at most 0.5%. As a second code, SIESTA with TBtrans repeated 21 of our smaller general boundaries and faults in PBEsol, on the same structures and by the same formula. Of those, 9 had guests, and all were drawn at random. Our DFT code's whole resistance differed from SIESTA's by a median 0.9%, and by at most 19%.", "lab_check": "We found no usable measurement of what a known amount of an impurity adds to a boundary's resistance. On elemental metals' clean boundaries this method missed its lab check, as in earlier studies, since real polycrystals resisted up to several times as much. These energies haven't been compared with measurements.", "geometry": {"chosen": "At random, from the boundaries with unlike planes on the two sides that fit a small periodic cell, are turned by over 15° and lie over 10° from a symmetric one, leaving out those near Σ3 to Σ11. It stands for a general boundary, but isn't a draw from a real film's.", "lower grain": {"plane": "(1 -4 1)", "along_x": "[1 0 -1]"}, "upper grain": {"plane": "(-11 -4 5)", "along_x": "[1 -4 -1]"}, "disorientation_deg": 35.4, "that_smallest_equivalent_rotation's_axis_from_the_boundary's_normal_deg": 18, "sigma": 27, "largest_strain_of_either_grain_in_the_plane_percent": 0.0, "r²SCAN_lattice_constants_A": [3.801, 3.801, 3.801]}, "guests_per_nm2": 1.09, "segregation_energy_eV": {"r²SCAN": -0.09, "PBEsol": -0.06, "RPBE": -0.06}, "resistance": {"r²SCAN": {"specific_resistance_fOhm_m2": 0.456, "conductance_per_fOhm_m2": 1.135, "perfect_crystal's_ballistic_conductance_per_fOhm_m2": {"lower grain": 2.36, "upper grain": 2.35}, "percent_of_channels_reflected": {"lower grain": 52.0, "upper grain": 51.6}, "percent_that_must_reflect_for_want_of_a_channel_at_the_same_wavevector_of_this_cell": {"lower grain": 5.0, "upper grain": 4.0}, "change_in_the_resistance_on_every_other_k_point_percent": 0.6}, "PBEsol": {"specific_resistance_fOhm_m2": 0.465, "conductance_per_fOhm_m2": 1.12, "perfect_crystal's_ballistic_conductance_per_fOhm_m2": {"lower grain": 2.35, "upper grain": 2.33}, "percent_of_channels_reflected": {"lower grain": 52.3, "upper grain": 51.9}, "percent_that_must_reflect_for_want_of_a_channel_at_the_same_wavevector_of_this_cell": {"lower grain": 5.0, "upper grain": 4.0}, "change_in_the_resistance_on_every_other_k_point_percent": 0.4}, "LAK": {"specific_resistance_fOhm_m2": 0.446, "conductance_per_fOhm_m2": 1.155, "perfect_crystal's_ballistic_conductance_per_fOhm_m2": {"lower grain": 2.39, "upper grain": 2.37}, "percent_of_channels_reflected": {"lower grain": 51.7, "upper grain": 51.2}, "percent_that_must_reflect_for_want_of_a_channel_at_the_same_wavevector_of_this_cell": {"lower grain": 6.0, "upper grain": 5.0}, "change_in_the_resistance_on_every_other_k_point_percent": 0.7}}, "its_range_across_methods_as_percent_of_their_mean": 4.3, "resistivity_that_one_such_boundary_across_a_line_every_10_nm_would_add_uOhm_cm": {"r²SCAN": 4.56, "PBEsol": 4.65, "LAK": 4.46}, "the_clean_boundary": {"r²SCAN_energy_J_m2": 1.65, "specific_resistance_fOhm_m2": {"r²SCAN": 0.445, "PBEsol": 0.456, "LAK": 0.432}}, "added_resistance": {"fOhm_m2": {"r²SCAN": 0.011, "PBEsol": 0.009, "LAK": 0.013}, "as_percent_of_the_clean": {"r²SCAN": 2.5, "PBEsol": 2.1, "LAK": 3.0}, "agreement": "Every method has the resistance rise.", "fOhm_m2_on_every_other_k_point": {"r²SCAN": 0.011, "PBEsol": 0.009, "LAK": 0.014}}, "the_boundary": {"about": "In r²SCAN, against the perfect crystal with as many atoms. An atom is disturbed if its dozen or so nearest neighbours lie, as a root mean square, over 0.27 Å from their places on either side. Those counts, the distances and the holes are of the host's atoms alone. A guest's neighbours reach to 1.25 times its shortest bond to another element, allowing for the atoms' sizes.", "guests": [{"height_over_the_boundary's_plane_A": -2.7, "neighbours_A": [["Rh", 1.96], ["Rh", 1.98], ["Rh", 1.99], ["Rh", 2.02], ["Rh", 2.02], ["Rh", 2.06]], "Voronoi_volume_A3": 8.1, "Bader_charge_e": -0.6}], "the_guest_in_the_bulk": {"sort": "an added atom", "neighbours_A": [["Rh", 2.0], ["Rh", 2.0], ["Rh", 2.0], ["Rh", 2.0], ["Rh", 2.0], ["Rh", 2.0]], "Voronoi_volume_A3": 8.0, "Bader_charge_e": -0.59}, "farthest_that_a_host_atom_moved_A": 0.23, "with_the_guests": {"repeat's_area_A2": 91.9, "excess_volume_A3_per_A2": 0.41, "disturbed_atoms_per_nm2": 39.2, "thickness_of_their_layer_A": 6.5, "change_in_pairs_within_3.24_A_per_nm2": {"Rh–Rh": -22.8}, "shortest_distances_A": {"Rh–Rh": {"here": 2.44, "in_the_bulk": 2.69}}, "roomiest_hole's_distance_to_its_atoms_A": {"here": 2.13, "in_the_bulk": 1.9}}, "clean": {"repeat's_area_A2": 91.9, "excess_volume_A3_per_A2": 0.34, "disturbed_atoms_per_nm2": 39.2, "thickness_of_their_layer_A": 6.5, "change_in_pairs_within_3.24_A_per_nm2": {"Rh–Rh": -22.8}, "shortest_distances_A": {"Rh–Rh": {"here": 2.44, "in_the_bulk": 2.69}}, "roomiest_hole's_distance_to_its_atoms_A": {"here": 2.11, "in_the_bulk": 1.9}}}, "structure": {"repeat_in_the_plane_A": [[8.0623, 0.0, 0.0], [2.6874, 11.4019, 0.0]], "lower_crystal": {"fills_the_heights_below_A": -0.224, "vectors_A": [[-2.6874, 0.0, 0.0], [0.0, -11.4019, 0.0], [1.3437, -4.4341, 0.4479]], "atoms_A": [["Rh", 4.031, 5.701, 0.0]]}, "atoms_between_A": [["Rh", 4.03, 5.696, -0.006], ["Rh", 1.344, 5.701, 0.0], ["Rh", 6.72, 5.706, 0.006], ["Rh", 8.063, 1.27, 0.458], ["Rh", 5.37, 1.271, 0.46], ["Rh", 2.684, 1.287, 0.492], ["Rh", 6.716, 8.215, 0.849], ["Rh", 4.027, 8.215, 0.851], ["Rh", 9.406, 8.218, 0.879], ["Rh", 8.086, 3.792, 1.363], ["Rh", 2.695, 3.813, 1.385], ["Rh", 5.38, 3.806, 1.386], ["Rh", 6.721, 10.766, 1.767], ["Rh", 4.034, 10.776, 1.771], ["Rh", 9.393, 10.775, 1.779], ["Rh", 8.06, 6.295, 2.226], ["Rh", 5.363, 6.324, 2.228], ["Rh", 2.672, 6.322, 2.243], ["Rh", 6.718, 1.92, 2.698], ["Rh", 4.034, 1.909, 2.725], ["Rh", 1.361, 1.929, 2.74], ["Rh", 8.039, 8.858, 3.051], ["Rh", 5.361, 8.852, 3.061], ["Rh", 2.701, 8.852, 3.067], ["Rh", 6.763, 4.393, 3.607], ["Rh", 4.014, 4.418, 3.63], ["Rh", 1.367, 4.436, 3.664], ["Rh", 8.041, 0.021, 3.981], ["Rh", 2.713, 0.008, 3.995], ["Rh", 5.362, 0.055, 4.018], ["Rh", 6.644, 6.884, 4.48], ["Rh", 3.997, 6.961, 4.492], ["Rh", 9.488, 6.884, 4.571], ["C", 8.026, 8.174, 4.993], ["Rh", 8.063, 2.534, 5.002], ["Rh", 5.406, 2.543, 5.011], ["Rh", 2.732, 2.544, 5.065], ["Rh", 4.023, 9.504, 5.222], ["Rh", 9.416, 9.549, 5.281], ["Rh", 6.624, 9.566, 5.428], ["Rh", 5.393, 5.047, 5.728], ["Rh", 8.117, 5.045, 5.923], ["Rh", 2.697, 5.089, 6.062], ["Rh", 1.373, 0.606, 6.122], ["Rh", 6.748, 0.624, 6.27], ["Rh", 4.086, 0.662, 6.386], ["Rh", 5.131, 7.712, 6.679], ["Rh", 7.969, 7.692, 6.95], ["Rh", 2.657, 9.855, 7.318], ["Rh", 1.186, 2.946, 7.347], ["Rh", 4.066, 3.074, 7.37], ["Rh", 8.132, 10.179, 7.631], ["Rh", 6.669, 4.1, 7.75], ["Rh", 5.589, 10.114, 7.787], ["Rh", 2.512, 7.292, 7.813], ["Rh", 4.614, 5.626, 8.001], ["Rh", 6.961, 1.755, 8.479], ["Rh", 1.102, 0.387, 8.548], ["Rh", 2.423, 4.717, 8.794], ["Rh", 8.28, 6.117, 8.885], ["Rh", 6.106, 7.689, 9.047], ["Rh", 4.671, 0.763, 9.269], ["Rh", 3.823, 9.102, 9.372], ["Rh", 9.675, 10.706, 9.525], ["Rh", 2.553, 2.242, 9.624], ["Rh", 8.304, 3.651, 9.799], ["Rh", 6.073, 5.16, 10.033], ["Rh", 3.809, 6.656, 10.175], ["Rh", 9.616, 8.08, 10.206], ["Rh", 7.416, 9.623, 10.3], ["Rh", 5.204, 11.079, 10.549], ["Rh", 8.288, 1.194, 10.787], ["Rh", 6.012, 2.619, 10.812], ["Rh", 3.843, 4.113, 11.008], ["Rh", 1.569, 5.572, 11.141], ["Rh", 7.423, 7.085, 11.287], ["Rh", 5.218, 8.544, 11.488], ["Rh", 2.94, 10.016, 11.658], ["Rh", 6.051, 0.127, 11.784], ["Rh", 3.836, 1.57, 11.874], ["Rh", 1.6, 3.058, 12.055], ["Rh", 7.411, 4.528, 12.206], ["Rh", 5.18, 6.017, 12.369], ["Rh", 2.919, 7.488, 12.515], ["Rh", 8.742, 8.969, 12.61], ["Rh", 6.527, 10.453, 12.784], ["Rh", 1.596, 0.526, 12.949], ["Rh", 7.398, 2.018, 13.121], ["Rh", 5.167, 3.482, 13.236], ["Rh", 2.935, 4.961, 13.393], ["Rh", 8.753, 6.431, 13.544], ["Rh", 6.535, 7.913, 13.703], ["Rh", 4.288, 9.387, 13.853], ["Rh", 10.094, 10.87, 13.991], ["Rh", 5.167, 0.953, 14.153], ["Rh", 2.94, 2.422, 14.283], ["Rh", 8.763, 3.899, 14.443], ["Rh", 6.52, 5.379, 14.593], ["Rh", 4.27, 6.867, 14.74], ["Rh", 2.024, 8.339, 14.884], ["Rh", 7.869, 9.815, 15.047], ["Rh", 5.628, 11.285, 15.176], ["Rh", 0.691, 1.371, 15.327], ["Rh", 6.515, 2.853, 15.502], ["Rh", 4.28, 4.329, 15.637], ["Rh", 2.04, 5.803, 15.773], ["Rh", 7.865, 7.281, 15.945], ["Rh", 5.626, 8.756, 16.084], ["Rh", 3.374, 10.239, 16.223], ["Rh", 6.517, 0.321, 16.396], ["Rh", 4.275, 1.793, 16.534], ["Rh", 2.039, 3.266, 16.673], ["Rh", 7.868, 4.746, 16.833], ["Rh", 5.622, 6.226, 16.98]], "upper_crystal": {"fills_the_heights_above_A": 17.055, "vectors_A": [[8.0623, 0.0, 0.0], [2.6874, 11.4019, 0.0], [-2.2395, 1.478, 0.1493]], "atoms_A": [["Rh", 5.622, 6.226, 16.98]]}}, "run_times": ["relaxations of the guest in the boundary's holes, on the learned potential PET-MAD (224 atoms): 795 s on 32 vCPUs (AMD EPYC).", "r²SCAN relaxation of the boundary with its guest, in our DFT code (224 atoms): 173 s on 32 vCPUs (AMD EPYC).", "r²SCAN single points of the grains' perfect crystals, in our DFT code (1 atoms): 13 s on 16 vCPUs (AMD EPYC 9755).", "r²SCAN relaxation of the clean boundary, in our DFT code (222 atoms): 232 s on 32 vCPUs (Intel Xeon).", "relaxations of the guest in the perfect crystal's holes, on the learned potential PET-MAD (145 atoms): 53 s on 32 vCPUs (Intel Xeon).", "r²SCAN relaxation of the guest in the perfect crystal, in our DFT code, 3 runs (144 to 145 atoms): 11 to 31 s each on one H200.", "r²SCAN single point of the perfect supercell, in our DFT code, 2 runs (144 atoms): 12 to 71 s each on one H200.", "r²SCAN single point of the guest in the perfect crystal, in our DFT code (145 atoms): 90 s on one H200.", "PBEsol relaxation of the bulk, in our DFT code (1 atoms): 6 s on 16 vCPUs (AMD EPYC).", "PBEsol single point of the guest in the perfect crystal, in our DFT code (145 atoms): 71 s on one H200.", "PBEsol single point of the perfect supercell, in our DFT code (144 atoms): 40 s on one H200.", "RPBE relaxation of the bulk, in our DFT code (1 atoms): 6 s on 16 vCPUs (AMD EPYC).", "RPBE single point of the guest in the perfect crystal, in our DFT code (145 atoms): 49 s on one H200.", "RPBE single point of the perfect supercell, in our DFT code (144 atoms): 49 s on one H200.", "r²SCAN single point of the bicrystal with its guests, in our DFT code (224 atoms): 106 s on one H100.", "r²SCAN single points of the grains' perfect crystals, in our DFT code (1 atoms): 19 s on one H100.", "PBEsol single point of the bicrystal with its guests, in our DFT code (224 atoms): 49 s on one H100.", "PBEsol single points of the grains' perfect crystals, in our DFT code (1 atoms): 16 s on one H100.", "RPBE single point of the bicrystal with its guests, in our DFT code (224 atoms): 70 s on one H100.", "RPBE single points of the grains' perfect crystals, in our DFT code (1 atoms): 16 s on one H100.", "r²SCAN single point of the bicrystal, in our DFT code (222 atoms): 110 s on one H100.", "PBEsol single point of the bicrystal, in our DFT code (222 atoms): 60 s on one H100.", "RPBE single point of the bicrystal, in our DFT code (222 atoms): 52 s on one H100.", "r²SCAN transmission in our DFT code, 2 runs (312 to 313 atoms): 294 to 298 s each on one H100.", "PBEsol transmission in our DFT code, 2 runs (312 to 313 atoms): 242 to 257 s each on one H100.", "LAK transmission in our DFT code, 2 runs (312 to 313 atoms): 326 to 332 s each on one H100.", "r²SCAN relaxation of the boundary with its guests taken out again, in our DFT code (222 atoms): 16 s on one H100."]}